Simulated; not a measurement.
{"formula": "Ta2WMo", "space_group": "P4/mmm", "property": "relaxed structure and formation energy", "method": {"name": "r²SCAN", "program": "dft", "known_error": "On alloys and other crystals with few anions or none in our tests, it missed measured formation enthalpies by 0.05 eV per atom and volumes by 1.5% on average. Its competing phases and elements may have used one too. Put on one zero, their energies agreed within 0.13 meV per atom in nine of ten, but about one magnetic run in fifty ended in another state."}, "notes": ["A learned potential took the relaxation's first steps, and DFT finished it. No distortion of lower symmetry was looked for, except any that an order of spins or orbitals brings, so the crystal may be unstable against one.", "The values with spin–orbit coupling rest on a further run, with no atom moved. All the others leave it out.", "The hull is built from a list of measured and predicted phases of these elements, in the same method. Most of those were relaxed by a learned potential and then loosely by DFT, which in a few left the potential's cell as it was.", "In our tests the cohesive energies of 22 transition metals missed by 0.4 eV per atom on average, and a compound carries its elements' errors in proportion.", "The states at the Fermi level are averaged over about 0.1 eV.", "The formation energy is relative to bcc Ta, bcc W and bcc Mo."], "structure": {"cell": {"a": 3.219, "c": 6.448}, "sites": [["Ta", "2g", 0, 0, 0.2513], ["W", "1c", 0.5, 0.5, 0], ["Mo", "1d", 0.5, 0.5, 0.5]], "relaxed_in": "r²SCAN", "before_relaxation": {"source": "a calculated one from the Alexandria database", "space_group": "P4/mmm", "cell": {"a": 3.235, "c": 6.471}, "sites": [["Ta", "2g", 0, 0, 0.2513], ["W", "1c", 0.5, 0.5, 0], ["Mo", "1d", 0.5, 0.5, 0.5]]}}, "values": {"formation_energy_eV_per_atom": -0.15, "energy_above_hull_meV_per_atom": 8, "cohesive_energy_eV_per_atom": 7.53, "band_gap_eV": 0.0, "states_at_fermi_level_per_eV_per_atom": 0.69, "unenhanced_sommerfeld_coefficient_mJ_per_K2_per_mol_of_atoms": 1.63, "density_g_per_cm3": 15.95, "volume_Å3_per_atom": 16.7, "magnetic_order": "none", "formation_energy_with_spin_orbit_eV_per_atom": -0.151, "band_gap_with_spin_orbit_eV": 0.0, "states_at_fermi_level_with_spin_orbit_per_eV_per_atom": 0.71, "dimensions_of_bonding": 3, "is_polar": false, "nearest_neighbours_Å": {"Ta–Mo": 2.78, "Ta–W": 2.79}, "neighbours": {"Ta": "4 Mo at 2.78 Å, 4 W at 2.79 Å and 6 Ta (1 at 3.21, 4 at 3.22 and 1 at 3.24 Å)", "W": "8 Ta at 2.79 Å, 4 W at 3.22 Å and 2 Mo at 3.22 Å", "Mo": "8 Ta at 2.78 Å, 4 Mo at 3.22 Å and 2 W at 3.22 Å"}, "lowest_mixture_of_other_formulas": [{"formula": "Ta4W4Mo", "space_group": "P-3m1", "share_of_atoms": 0.562, "formation_energy_eV_per_atom": -0.137, "structure_is_from": "our own calculations"}, {"formula": "Ta3Mo2", "space_group": "R-3m", "share_of_atoms": 0.312, "formation_energy_eV_per_atom": -0.177, "structure_is_from": "Alexandria"}, {"formula": "TaMo", "space_group": "Pm-3m", "share_of_atoms": 0.125, "formation_energy_eV_per_atom": -0.199, "structure_is_from": "OQMD"}], "energy_above_that_mixture_meV_per_atom": 8}, "notes_on_the_results": {"notes": ["Another structure of this formula, one from the Materials Project in space group Fm-3m, lies 3 meV per atom above the crystal, which counts as a tie, and has nearly the same volume.", "The relaxed crystal is itself among the listed phases, one from Alexandria.", "No lower state came from starting with parallel or opposed spins."]}, "run_times": {"relaxation_and_ground_state": ["The learned potential PET-MAD, first guess at the structure, which DFT may not use (4 atoms): 12 s on 4 vCPUs (AMD EPYC).", "r²SCAN single point, 10 runs: from 5 s (4 atoms, 512 k-points, light settings) to 16 s (8 atoms, 256 k-points, spin-polarised, light settings) on 4 vCPUs (AMD EPYC), summing to 89 s.", "r²SCAN relaxation (4 atoms, 512 k-points, 6 steps): 10 s on 4 vCPUs (AMD EPYC).", "r²SCAN relaxation (4 atoms, 3,150 k-points, 4 steps): 11 s on 16 vCPUs (AMD EPYC).", "r²SCAN single point with band energies (4 atoms, 648 k-points, bands at 277 k-points): 9 s on 4 vCPUs (AMD EPYC).", "r²SCAN single point with density of states (4 atoms, 1,944 k-points): 11 s on 4 vCPUs (AMD EPYC).", "r²SCAN+SOC single point with density of states (4 atoms, 1,944 k-points): 13 s on 16 vCPUs (AMD EPYC).", "Together these used 15 vCPU-minutes."]}}